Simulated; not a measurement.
{"formula": "Ca5Au6", "space_group": "Immm", "property": "electric field gradients and quadrupole couplings", "method": {"name": "r²SCAN", "program": "dft", "known_error": "These runs use's own PAW data, which differ from the ground state's."}, "notes": ["The gradients are for atoms at rest. Vzz is the tensor's principal value of largest size. A coupling is the size of eQVzz/h, for the isotope's tabulated quadrupole moment Q (Stone, IAEA, INDC(NDS)-0833, 2021). A site's number counts its element's sites in the structure's order.", "Spin–orbit coupling is left out, which can move the gradients at and beside Au. In our tests it moved some heavy elements' by next to nothing, and Bi's in Bi₂Se₃ by over half."], "caution": "Some of these results are doubtful; see the notes after them.", "values": {"sites": {"Ca1": {"Vzz_1e21_V_per_m2": -1.96, "asymmetry": 0.49, "isotope": "43Ca", "quadrupole_coupling_size_MHz": 1.93, "highest_NQR_line_MHz": 0.404}, "Ca2": {"Vzz_1e21_V_per_m2": 1.61, "asymmetry": 0.01, "isotope": "43Ca", "quadrupole_coupling_size_MHz": 1.59, "highest_NQR_line_MHz": 0.34}, "Ca3": {"Vzz_1e21_V_per_m2": null}, "Au1": {"Vzz_1e21_V_per_m2": -6.55, "asymmetry": 0.63, "Vzz_axis": "along b (towards a neighbouring Au)", "isotope": "197Au", "quadrupole_coupling_size_MHz": 86.7, "highest_NQR_line_MHz": 46.1}, "Au2": {"Vzz_1e21_V_per_m2": 2.18, "asymmetry": 0.86, "Vzz_axis": "towards a neighbouring Ca", "isotope": "197Au", "quadrupole_coupling_size_MHz": 28.9, "highest_NQR_line_MHz": 16.1}}}, "structure": {"cell": {"a": 5.074, "b": 7.349, "c": 15.106}, "sites": [["Ca", "2a", 0, 0, 0], ["Ca", "4i", 0, 0, 0.3615], ["Ca", "4j", 0.5, 0, 0.1761], ["Au", "4h", 0, 0.295, 0.5], ["Au", "8l", 0, 0.2187, 0.1818]], "relaxed_in": "r²SCAN", "starting_structure": "a calculated one from the Alexandria database"}, "ground_state": {"method": "r²SCAN", "program": "dft", "energy_above_hull_meV_per_atom": 114, "magnetic_order": "none"}, "notes_on_the_results": {"notes": ["In 10²¹ V/m², Vzz comes out as −0.63 (asymmetry 0.64) at Ca3. That isn't given as a value, since it changes much with the k-points.", "At Au1, a coarser mesh of k-points changes the gradient by 6%.", "At Au2, a coarser mesh of k-points changes the gradient by 15%.", "By Löwdin's projections in the DFT code, Au1's d orbitals hold 9.73 electrons, and dxy + dx²−y² − (dxz + dyz)/2 − dz² is +0.01, with z along the axis of Vzz; Au2's d orbitals hold 9.73 electrons, and dxy + dx²−y² − (dxz + dyz)/2 − dz² is +0.01, with z along the axis of Vzz. These counts move charge from anions to cations, so they compare only between sites with like neighbours, and to about 0.03 electron. A positive imbalance makes Vzz more positive, but uneven p orbitals, which aren't counted, often outweigh it.", "The gradient at Au1 and Au2 is less sure than the known error says. Those of linear gold(I) were 11 to 38% too small, and those of square-planar gold(III) up to 1.9 mm/s off, most of all where the measured one is near zero.", "At Ca1 and Ca2, a coarser mesh of k-points may change the gradient by up to a quarter, or by 0.04 × 10²¹ V/m² where it is small.", "Where the asymmetry is near 1, Vzz's sign and axis say little."]}, "run_times": {"this_property": ["r²SCAN single point with electric field gradients (11 atoms, 648 k-points): 75 s on 4 vCPUs (Intel Xeon).", "r²SCAN single point with electric field gradients on a coarser k-mesh as a check (11 atoms, 320 k-points): 87 s on 4 vCPUs (Intel Xeon).", "r²SCAN single point (11 atoms, 320 k-points): 88 s on 4 vCPUs (Intel Xeon).", "Together these used 17 vCPU-minutes."]}}